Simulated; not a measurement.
{"material": "amorphous Al₂Si₂O₇ on GaN", "family": "amorphous insulators on GaN and silicon carbide", "design": {"channel": "GaN", "host": "Si", "guest": "Al", "share": 0.5, "nitrogen": 0}, "what": "one periodic stack of amorphous Al₂Si₂O₇ and GaN(0001), with two interfaces", "formula": "Al22Ga120H18N120O86Si22", "method": "Quenched from the melt with the learned potential PET-MAD, and partly relaxed in r²SCAN with the channel's inner planes held. The barriers use this stack's line-up, HSE06 edges for the channel, and dielectric-dependent PBE0 edges for the vibrating glass. The channel is two mirrored halves, whose backs are capped with hydrogen and face each other across a gap.", "check_against_measurements": {"summary": "Barriers for holes were compared with 18 photoemission values from three groups, mostly of simple oxides on GaN. A change of insulator within one group's values was 0.63 eV off, against 1.03 eV for predicting no change, but among the metal oxides alone it was hardly better than predicting no change. Barriers for electrons failed the same check (1.6 eV off, no better than no change), and oxynitrides, the interface's own dipole and the other properties are unchecked.", "properties": {"barrier for holes": {"bar": "missed, with an error in a change of 0.63 eV, where 0.5 was allowed and predicting no change gives 1.03", "least_change_taken_as_resolved": "0.65 eV"}}, "failed": {"barrier for electrons": "an error in a change of 1.63 eV, against a bar of 0.50 and 1.60 for predicting no change"}}, "known_limit": "Against 12 measured cases on GaN and SiC, ten of this method's conduction edges were within about 0.8 eV, as often high as low. MgO's was about 3 eV too low, and that of an oxide of Al and Ti 1.5 eV too high. So a change in the barrier for electrons between insulators was no better than predicting none.", "caveats": ["By our own rule, a cell is partly crystallised if its cations' strongest Bragg peak is over half a perfect crystal's. Glassy ones have 0.15 to 0.4 of it, and some lie between.", "The hybrid's gaps of these glasses can miss those of real films by about 2 eV either way. Silica's is 9.9 eV against a measured 8.9 (Afanas'ev and Stesmans, 2000), and MgO's barriers on GaN are 2.3 eV for holes and 0.1 for electrons, against a measured 1.2 and 2.8 (Supardan and colleagues, 2019)."], "against_photoemission": "This very pair wasn't compared. In the check's Al₂O₃ on GaN, the insulator's conduction edge over the channel's valence edge is 0.13 eV above the median of 3 series of measurements (whose values span 0.8 eV), and the barrier for holes is within 0.1 eV of the median of 2 series of measurements (whose values span 0.8 eV). In the check's Al₀.₆₄Ti₀.₃₆O₁.₆₈ on GaN, the insulator's conduction edge over the channel's valence edge is 1.55 eV above one group's measured value, and the barrier for holes is 0.66 eV above one group's measured value. In the check's SiO₂ on GaN, the barrier for holes is within 0.1 eV of the median of 2 series of measurements (whose values span 1.2 eV). This design may miss by another amount.", "quench_ps": 13.8, "partly_crystallised": false, "strongest_bragg_peak_of_the_cations": 0.195, "barriers_ev": {"electrons": 4.206, "holes": 1.194}, "r2scan_gap_at_one_k_point_ev": 0.952, "largest_force_left_ev_angstrom": 0.097, "structure_from_learned_potential": {"lattice_angstrom": [[9.567, 5.524, 0.0], [-9.567, 5.524, 0.0], [0.0, 0.0, 45.552]], "sites_fractional": [["Ga", 0.0071, 0.5056, 0.6165], ["Ga", 0.1718, 0.8377, 0.6143], ["Ga", 0.0022, 0.0038, 0.6098], ["Ga", 0.1652, 0.3368, 0.6164], ["Ga", 0.3378, 0.6738, 0.6139], ["Ga", 0.3359, 0.1666, 0.6152], ["Ga", 0.4971, 0.4993, 0.6152], ["Ga", 0.6671, 0.8322, 0.6174], ["Ga", 0.5044, 0.0028, 0.6143], ["Ga", 0.6644, 0.3328, 0.615], ["Ga", 0.8354, 0.6647, 0.6179], ["Ga", 0.835, 0.1753, 0.6169], ["N", 0.1704, 0.6729, 0.6003], ["N", 0.3373, 0.001, 0.6007], ["N", 0.1699, 0.1696, 0.6017], ["N", 0.3331, 0.5048, 0.6016], ["N", 0.505, 0.8375, 0.6008], ["N", 0.5001, 0.3333, 0.601], ["N", 0.6696, 0.6658, 0.603], ["N", 0.8346, 0.0044, 0.6034], ["N", 0.6673, 0.1692, 0.6008], ["N", 0.8347, 0.4982, 0.6029], ["N", 0.0019, 0.8355, 0.6025], ["N", 0.0002, 0.3366, 0.6017], ["Ga", 0.1671, 0.667, 0.5582], ["Ga", 0.3342, 1.0, 0.5583], ["Ga", 0.1686, 0.1687, 0.5583], ["Ga", 0.3332, 0.5006, 0.5588], ["Ga", 0.5005, 0.8338, 0.5585], ["Ga", 0.5004, 0.3333, 0.5585], ["Ga", 0.6672, 0.6664, 0.5597], ["Ga", 0.8315, 0.0007, 0.5589], ["Ga", 0.6668, 0.1672, 0.5585], ["Ga", 0.8338, 0.4994, 0.5595], ["Ga", 1.0, 0.832, 0.5584], ["Ga", 0.9999, 0.334, 0.5592], ["N", 0.0, 0.5, 0.5449], ["N", 0.1667, 0.8333, 0.5449], ["N", 0.0, 0.0, 0.5449], ["N", 0.1667, 0.3333, 0.5449], ["N", 0.3333, 0.6667, 0.5449], ["N", 0.3333, 0.1667, 0.5449], ["N", 0.5, 0.5, 0.5449], ["N", 0.6667, 0.8333, 0.5449], ["N", 0.5, 0.0, 0.5449], ["N", 0.6667, 0.3333, 0.5449], ["N", 0.8333, 0.6667, 0.5449], ["N", 0.8333, 0.1667, 0.5449], ["Ga", 0.0, 0.5, 0.5019], ["Ga", 0.1667, 0.8333, 0.5019], ["Ga", 0.0, 0.0, 0.5019], ["Ga", 0.1667, 0.3333, 0.5019], ["Ga", 0.3333, 0.6667, 0.5019], ["Ga", 0.3333, 0.1667, 0.5019], ["Ga", 0.5, 0.5, 0.5019], ["Ga", 0.6667, 0.8333, 0.5019], ["Ga", 0.5, 0.0, 0.5019], ["Ga", 0.6667, 0.3333, 0.5019], ["Ga", 0.8333, 0.6667, 0.5019], ["Ga", 0.8333, 0.1667, 0.5019], ["N", 0.1667, 0.6667, 0.4879], ["N", 0.3333, 1.0, 0.4879], ["N", 0.1667, 0.1667, 0.4879], ["N", 0.3333, 0.5, 0.4879], ["N", 0.5, 0.8333, 0.4879], ["N", 0.5, 0.3333, 0.4879], ["N", 0.6667, 0.6667, 0.4879], ["N", 0.8333, 1.0, 0.4879], ["N", 0.6667, 0.1667, 0.4879], ["N", 0.8333, 0.5, 0.4879], ["N", 0.0, 0.8333, 0.4879], ["N", 1.0, 0.3333, 0.4879], ["Ga", 0.1667, 0.6667, 0.4449], ["Ga", 0.3333, 1.0, 0.4449], ["Ga", 0.1667, 0.1667, 0.4449], ["Ga", 0.3333, 0.5, 0.4449], ["Ga", 0.5, 0.8333, 0.4449], ["Ga", 0.5, 0.3333, 0.4449], ["Ga", 0.6667, 0.6667, 0.4449], ["Ga", 0.8333, 1.0, 0.4449], ["Ga", 0.6667, 0.1667, 0.4449], ["Ga", 0.8333, 0.5, 0.4449], ["Ga", 0.0, 0.8333, 0.4449], ["Ga", 1.0, 0.3333, 0.4449], ["N", 0.0, 0.5, 0.4308], ["N", 0.1667, 0.8333, 0.4308], ["N", 0.0, 0.0, 0.4308], ["N", 0.1667, 0.3333, 0.4308], ["N", 0.3333, 0.6667, 0.4308], ["N", 0.3333, 0.1667, 0.4308], ["N", 0.5, 0.5, 0.4308], ["N", 0.6667, 0.8333, 0.4308], ["N", 0.5, 0.0, 0.4308], ["N", 0.6667, 0.3333, 0.4308], ["N", 0.8333, 0.6667, 0.4308], ["N", 0.8333, 0.1667, 0.4308], ["Ga", 0.0, 0.5, 0.3879], ["Ga", 0.1667, 0.8333, 0.3879], ["Ga", 0.0, 0.0, 0.3879], ["Ga", 0.1667, 0.3333, 0.3879], ["Ga", 0.3333, 0.6667, 0.3879], ["Ga", 0.3333, 0.1667, 0.3879], ["Ga", 0.5, 0.5, 0.3879], ["Ga", 0.6667, 0.8333, 0.3879], ["Ga", 0.5, 0.0, 0.3879], ["Ga", 0.6667, 0.3333, 0.3879], ["Ga", 0.8333, 0.6667, 0.3879], ["Ga", 0.8333, 0.1667, 0.3879], ["N", 0.1667, 0.6667, 0.3738], ["N", 0.3333, 1.0, 0.3738], ["N", 0.1667, 0.1667, 0.3738], ["N", 0.3333, 0.5, 0.3738], ["N", 0.5, 0.8333, 0.3738], ["N", 0.5, 0.3333, 0.3738], ["N", 0.6667, 0.6667, 0.3738], ["N", 0.8333, 1.0, 0.3738], ["N", 0.6667, 0.1667, 0.3738], ["N", 0.8333, 0.5, 0.3738], ["N", 0.0, 0.8333, 0.3738], ["N", 1.0, 0.3333, 0.3738], ["H", 0.3333, 1.0, 0.3514], ["H", 0.1667, 0.1667, 0.3514], ["H", 0.3333, 0.5, 0.3514], ["H", 0.5, 0.8333, 0.3514], ["H", 0.6667, 0.6667, 0.3514], ["H", 0.6667, 0.1667, 0.3514], ["H", 0.8333, 0.5, 0.3514], ["H", 0.0, 0.8333, 0.3514], ["H", 1.0, 0.3333, 0.3514], ["Ga", 0.9905, 0.4942, 0.9996], ["Ga", 0.1599, 0.8335, 0.0011], ["Ga", 0.9948, 0.9976, 0.9993], ["Ga", 0.1607, 0.3329, 0.002], ["Ga", 0.3337, 0.6643, 0.0016], ["Ga", 0.3352, 0.1633, 0.0015], ["Ga", 0.4946, 0.4935, 1.0], ["Ga", 0.6695, 0.8325, 0.0003], ["Ga", 0.4914, 0.9913, 0.0005], ["Ga", 0.6626, 0.3364, 0.9972], ["Ga", 0.8298, 0.6607, 0.0024], ["Ga", 0.8332, 0.1649, 0.0003], ["N", 0.1624, 0.6642, 0.0117], ["N", 0.3288, 0.9928, 0.0159], ["N", 0.1648, 0.1646, 0.0123], ["N", 0.3305, 0.4973, 0.015], ["N", 0.5011, 0.8313, 0.0143], ["N", 0.4982, 0.3313, 0.0147], ["N", 0.6612, 0.6613, 0.0137], ["N", 0.8329, 0.0001, 0.015], ["N", 0.6608, 0.1638, 0.0107], ["N", 0.8286, 0.4934, 0.0154], ["N", 0.9959, 0.8338, 0.0152], ["N", 0.9959, 0.3331, 0.0157], ["Ga", 0.1655, 0.666, 0.0564], ["Ga", 0.333, 0.999, 0.0579], ["Ga", 0.1662, 0.1659, 0.0566], ["Ga", 0.3336, 0.4995, 0.0575], ["Ga", 0.5009, 0.8336, 0.0572], ["Ga", 0.5009, 0.3336, 0.057], ["Ga", 0.6657, 0.6658, 0.0569], ["Ga", 0.8338, 0.0003, 0.0573], ["Ga", 0.6662, 0.1673, 0.0558], ["Ga", 0.8326, 0.4984, 0.0574], ["Ga", 0.9997, 0.8339, 0.0575], ["Ga", 0.9993, 0.3336, 0.0576], ["N", 0.0, 0.5, 0.0711], ["N", 0.1667, 0.8333, 0.0711], ["N", 0.0, 0.0, 0.0711], ["N", 0.1667, 0.3333, 0.0711], ["N", 0.3333, 0.6667, 0.0711], ["N", 0.3333, 0.1667, 0.0711], ["N", 0.5, 0.5, 0.0711], ["N", 0.6667, 0.8333, 0.0711], ["N", 0.5, 0.0, 0.0711], ["N", 0.6667, 0.3333, 0.0711], ["N", 0.8333, 0.6667, 0.0711], ["N", 0.8333, 0.1667, 0.0711], ["Ga", 0.0, 0.5, 0.114], ["Ga", 0.1667, 0.8333, 0.114], ["Ga", 0.0, 0.0, 0.114], ["Ga", 0.1667, 0.3333, 0.114], ["Ga", 0.3333, 0.6667, 0.114], ["Ga", 0.3333, 0.1667, 0.114], ["Ga", 0.5, 0.5, 0.114], ["Ga", 0.6667, 0.8333, 0.114], ["Ga", 0.5, 0.0, 0.114], ["Ga", 0.6667, 0.3333, 0.114], ["Ga", 0.8333, 0.6667, 0.114], ["Ga", 0.8333, 0.1667, 0.114], ["N", 0.1667, 0.6667, 0.1281], ["N", 0.3333, 1.0, 0.1281], ["N", 0.1667, 0.1667, 0.1281], ["N", 0.3333, 0.5, 0.1281], ["N", 0.5, 0.8333, 0.1281], ["N", 0.5, 0.3333, 0.1281], ["N", 0.6667, 0.6667, 0.1281], ["N", 0.8333, 1.0, 0.1281], ["N", 0.6667, 0.1667, 0.1281], ["N", 0.8333, 0.5, 0.1281], ["N", 0.0, 0.8333, 0.1281], ["N", 1.0, 0.3333, 0.1281], ["Ga", 0.1667, 0.6667, 0.171], ["Ga", 0.3333, 1.0, 0.171], ["Ga", 0.1667, 0.1667, 0.171], ["Ga", 0.3333, 0.5, 0.171], ["Ga", 0.5, 0.8333, 0.171], ["Ga", 0.5, 0.3333, 0.171], ["Ga", 0.6667, 0.6667, 0.171], ["Ga", 0.8333, 1.0, 0.171], ["Ga", 0.6667, 0.1667, 0.171], ["Ga", 0.8333, 0.5, 0.171], ["Ga", 0.0, 0.8333, 0.171], ["Ga", 1.0, 0.3333, 0.171], ["N", 0.0, 0.5, 0.1851], ["N", 0.1667, 0.8333, 0.1851], ["N", 0.0, 0.0, 0.1851], ["N", 0.1667, 0.3333, 0.1851], ["N", 0.3333, 0.6667, 0.1851], ["N", 0.3333, 0.1667, 0.1851], ["N", 0.5, 0.5, 0.1851], ["N", 0.6667, 0.8333, 0.1851], ["N", 0.5, 0.0, 0.1851], ["N", 0.6667, 0.3333, 0.1851], ["N", 0.8333, 0.6667, 0.1851], ["N", 0.8333, 0.1667, 0.1851], ["Ga", 0.0, 0.5, 0.2281], ["Ga", 0.1667, 0.8333, 0.2281], ["Ga", 0.0, 0.0, 0.2281], ["Ga", 0.1667, 0.3333, 0.2281], ["Ga", 0.3333, 0.6667, 0.2281], ["Ga", 0.3333, 0.1667, 0.2281], ["Ga", 0.5, 0.5, 0.2281], ["Ga", 0.6667, 0.8333, 0.2281], ["Ga", 0.5, 0.0, 0.2281], ["Ga", 0.6667, 0.3333, 0.2281], ["Ga", 0.8333, 0.6667, 0.2281], ["Ga", 0.8333, 0.1667, 0.2281], ["N", 0.1667, 0.6667, 0.2421], ["N", 0.3333, 1.0, 0.2421], ["N", 0.1667, 0.1667, 0.2421], ["N", 0.3333, 0.5, 0.2421], ["N", 0.5, 0.8333, 0.2421], ["N", 0.5, 0.3333, 0.2421], ["N", 0.6667, 0.6667, 0.2421], ["N", 0.8333, 1.0, 0.2421], ["N", 0.6667, 0.1667, 0.2421], ["N", 0.8333, 0.5, 0.2421], ["N", 0.0, 0.8333, 0.2421], ["N", 1.0, 0.3333, 0.2421], ["H", 0.3333, 1.0, 0.2645], ["H", 0.1667, 0.1667, 0.2645], ["H", 0.3333, 0.5, 0.2645], ["H", 0.5, 0.8333, 0.2645], ["H", 0.6667, 0.6667, 0.2645], ["H", 0.6667, 0.1667, 0.2645], ["H", 0.8333, 0.5, 0.2645], ["H", 0.0, 0.8333, 0.2645], ["H", 1.0, 0.3333, 0.2645], ["O", 0.3502, 0.7206, 0.6555], ["O", 0.6161, 0.9443, 0.7655], ["O", 0.3723, 0.4197, 0.747], ["O", 0.6996, 0.8555, 0.9612], ["Al", 0.6907, 0.1399, 0.8459], ["O", 0.8886, 0.5602, 0.7098], ["O", 0.7748, 0.4051, 0.905], ["O", 0.2068, 0.5432, 0.7521], ["O", 0.9073, 0.1141, 0.7712], ["O", 0.4373, 0.4943, 0.8378], ["O", 0.0079, 0.3311, 0.9123], ["Si", 0.5047, 0.1292, 0.7943], ["Si", 0.198, 0.5832, 0.8462], ["O", 0.3015, 0.485, 0.9081], ["Al", 0.3128, 0.9971, 0.7448], ["O", 0.8736, 0.7776, 0.705], ["Al", 0.1182, 0.6931, 0.8954], ["Si", 0.9406, 0.2304, 0.7973], ["O", 0.9829, 0.9984, 0.733], ["Al", 0.551, 0.4097, 0.9345], ["O", 0.3467, 0.2987, 0.6963], ["Al", 0.5254, 0.3702, 0.6784], ["O", 0.6311, 0.4233, 0.857], ["O", 0.0132, 0.9528, 0.8593], ["Al", 0.9859, 0.8028, 0.9422], ["O", 0.5431, 0.0354, 0.817], ["O", 0.8081, 0.3148, 0.8523], ["O", 0.0212, 0.5882, 0.7594], ["O", 0.8535, 0.6855, 0.8698], ["O", 0.8195, 0.8646, 0.7826], ["O", 0.6565, 0.5351, 0.6874], ["O", 0.4439, 0.4352, 0.6525], ["O", 0.8082, 0.208, 0.6551], ["O", 0.1899, 0.4289, 0.8499], ["O", 0.9737, 0.9668, 0.958], ["O", 0.4489, 0.2878, 0.9105], ["O", 0.1241, 0.8565, 0.7362], ["Al", 0.3219, 0.4879, 0.9442], ["Si", 0.1498, 0.109, 0.8618], ["O", 0.1529, 0.3756, 0.9621], ["O", 0.1634, 0.1791, 0.8294], ["Si", 0.8658, 0.5342, 0.7453], ["O", 0.3541, 0.7212, 0.85], ["O", 0.5948, 0.8103, 0.8186], ["Al", 0.2479, 0.1384, 0.7983], ["O", 0.5784, 0.1783, 0.8737], ["O", 0.5117, 0.8203, 0.9161], ["O", 0.6421, 0.8217, 0.6559], ["O", 0.151, 0.3252, 0.6552], ["Si", 0.7079, 0.3492, 0.8731], ["Si", 0.7543, 0.6906, 0.8944], ["O", 0.4517, 0.4574, 0.96], ["O", 0.6739, 0.3958, 0.9589], ["O", 0.8113, 0.1076, 0.8186], ["O", 0.886, 0.1779, 0.9617], ["Si", 0.829, 0.9336, 0.9389], ["Si", 0.4958, 0.8451, 0.7434], ["Al", 0.1736, 0.7049, 0.7396], ["Al", 0.417, 0.1491, 0.8891], ["Al", 0.6478, 0.893, 0.8922], ["Al", 0.1509, 0.3736, 0.8885], ["Si", 0.9589, 0.0007, 0.7675], ["O", 0.5407, 0.016, 0.6565], ["O", 0.962, 0.7592, 0.8178], ["O", 0.4153, 0.9194, 0.9603], ["Al", 0.7181, 0.9454, 0.7944], ["O", 0.3353, 0.1253, 0.6539], ["O", 0.6179, 0.971, 0.8628], ["O", 0.5371, 0.3145, 0.7216], ["Al", 0.2652, 0.3664, 0.8232], ["O", 0.9827, 0.67, 0.9192], ["O", 0.6194, 0.2926, 0.6574], ["O", 0.116, 0.3346, 0.797], ["O", 0.6556, 0.7415, 0.8758], ["O", 0.2091, 0.846, 0.6565], ["Al", 0.8208, 0.7041, 0.7946], ["Al", 0.2976, 0.4055, 0.6759], ["Al", 0.0826, 0.4872, 0.7833], ["O", 0.3443, 0.8457, 0.7512], ["O", 0.9518, 0.4462, 0.9589], ["Si", 0.9925, 0.3266, 0.9462], ["O", 0.8577, 0.8201, 0.9183], ["Si", 0.1955, 0.6907, 0.6688], ["O", 0.3224, 0.5303, 0.7015], ["O", 0.6664, 0.602, 0.8138], ["O", 0.1263, 0.7972, 0.866], ["O", 0.469, 0.6881, 0.7481], ["Si", 0.0239, 0.8976, 0.7157], ["O", 0.1617, 0.8851, 0.96], ["O", 0.6645, 0.1815, 0.7046], ["O", 0.1059, 0.555, 0.8756], ["O", 0.7951, 0.005, 0.9124], ["O", 0.1945, 0.6949, 0.7028], ["O", 0.375, 0.3167, 0.8014], ["Si", 0.631, 0.2455, 0.7333], ["O", 0.355, 0.0177, 0.705], ["Si", 0.9953, 0.7997, 0.8518], ["O", 0.0873, 0.0183, 0.785], ["Si", 0.6625, 0.1742, 0.6694], ["O", 0.1545, 0.5953, 0.8134], ["Al", 0.5457, 0.4114, 0.8227], ["O", 0.8046, 0.6174, 0.7619], ["O", 0.072, 0.5563, 0.6538], ["Si", 0.3402, 0.5426, 0.7366], ["Si", 0.821, 0.6309, 0.6884], ["O", 0.2403, 0.7309, 0.9232], ["O", 0.3351, 0.0403, 0.7913], ["O", 0.5262, 0.8796, 0.7092], ["O", 0.5861, 0.2845, 0.8056], ["Al", 0.8401, 0.5106, 0.9367], ["Al", 0.5803, 0.6613, 0.838], ["O", 0.2937, 0.1509, 0.7476], ["Si", 0.3802, 0.2947, 0.7311], ["O", 0.2942, 0.1058, 0.8619], ["Al", 0.4895, 0.8701, 0.8361], ["O", 0.3676, 0.6576, 0.9611], ["O", 0.1321, 0.2052, 0.8853], ["O", 0.3362, 0.0027, 0.913], ["O", 0.7684, 0.3661, 0.7475], ["O", 0.8852, 0.6657, 0.6555], ["O", 0.5317, 0.1266, 0.7572], ["O", 0.6732, 0.5692, 0.9176], ["O", 0.8762, 0.6599, 0.9646], ["O", 0.9087, 0.35, 0.7889], ["Al", 0.52, 0.8493, 0.6727], ["O", 0.1109, 0.9785, 0.6863], ["Si", 0.2616, 0.9997, 0.6771], ["Si", 0.3227, 0.9961, 0.9471], ["Si", 0.3866, 0.7804, 0.937], ["O", 0.3826, 0.1413, 0.9644]]}, "structure_after_r2scan": {"lattice_angstrom": [[9.567, 5.524, 0.0], [-9.567, 5.524, 0.0], [0.0, 0.0, 45.552]], "sites_fractional": [["Ga", 0.0105, 0.5058, 0.6173], ["Ga", 0.1752, 0.8374, 0.6149], ["Ga", 0.0048, 0.0042, 0.6102], ["Ga", 0.1697, 0.3375, 0.6176], ["Ga", 0.3411, 0.6738, 0.6143], ["Ga", 0.3381, 0.1659, 0.6152], ["Ga", 0.501, 0.4988, 0.6159], ["Ga", 0.6703, 0.8318, 0.6167], ["Ga", 0.5078, 0.003, 0.6146], ["Ga", 0.6668, 0.3327, 0.6158], ["Ga", 0.8394, 0.6658, 0.6194], ["Ga", 0.8377, 0.1754, 0.6167], ["N", 0.1736, 0.6729, 0.6005], ["N", 0.3402, 0.0003, 0.6007], ["N", 0.1724, 0.1701, 0.6018], ["N", 0.3374, 0.505, 0.602], ["N", 0.5073, 0.8378, 0.6007], ["N", 0.5028, 0.3328, 0.6012], ["N", 0.6734, 0.6649, 0.6031], ["N", 0.8374, 0.0051, 0.6029], ["N", 0.6697, 0.1701, 0.6009], ["N", 0.8378, 0.499, 0.6036], ["N", 0.0049, 0.8356, 0.603], ["N", 0.0047, 0.3374, 0.6021], ["Ga", 0.1675, 0.667, 0.5585], ["Ga", 0.3346, 0.9998, 0.5585], ["Ga", 0.1689, 0.169, 0.5586], ["Ga", 0.3338, 0.5007, 0.5593], ["Ga", 0.5005, 0.834, 0.5586], ["Ga", 0.5009, 0.3334, 0.5588], ["Ga", 0.6677, 0.6659, 0.5599], ["Ga", 0.8321, 0.0009, 0.559], ["Ga", 0.6668, 0.1674, 0.5586], ["Ga", 0.834, 0.4996, 0.5601], ["Ga", 0.0002, 0.8318, 0.5589], ["Ga", 0.0008, 0.3343, 0.5596], ["N", 0.0, 0.5, 0.5449], ["N", 0.1667, 0.8333, 0.5449], ["N", 0.0, 0.0, 0.5449], ["N", 0.1667, 0.3333, 0.5449], ["N", 0.3333, 0.6667, 0.5449], ["N", 0.3333, 0.1667, 0.5449], ["N", 0.5, 0.5, 0.5449], ["N", 0.6667, 0.8333, 0.5449], ["N", 0.5, 0.0, 0.5449], ["N", 0.6667, 0.3333, 0.5449], ["N", 0.8333, 0.6667, 0.5449], ["N", 0.8333, 0.1667, 0.5449], ["Ga", 0.0, 0.5, 0.5019], ["Ga", 0.1667, 0.8333, 0.5019], ["Ga", 0.0, 0.0, 0.5019], ["Ga", 0.1667, 0.3333, 0.5019], ["Ga", 0.3333, 0.6667, 0.5019], ["Ga", 0.3333, 0.1667, 0.5019], ["Ga", 0.5, 0.5, 0.5019], ["Ga", 0.6667, 0.8333, 0.5019], ["Ga", 0.5, 0.0, 0.5019], ["Ga", 0.6667, 0.3333, 0.5019], ["Ga", 0.8333, 0.6667, 0.5019], ["Ga", 0.8333, 0.1667, 0.5019], ["N", 0.1667, 0.6667, 0.4879], ["N", 0.3333, 1.0, 0.4879], ["N", 0.1667, 0.1667, 0.4879], ["N", 0.3333, 0.5, 0.4879], ["N", 0.5, 0.8333, 0.4879], ["N", 0.5, 0.3333, 0.4879], ["N", 0.6667, 0.6667, 0.4879], ["N", 0.8333, 1.0, 0.4879], ["N", 0.6667, 0.1667, 0.4879], ["N", 0.8333, 0.5, 0.4879], ["N", 0.0, 0.8333, 0.4879], ["N", 1.0, 0.3333, 0.4879], ["Ga", 0.1667, 0.6667, 0.4449], ["Ga", 0.3333, 1.0, 0.4449], ["Ga", 0.1667, 0.1667, 0.4449], ["Ga", 0.3333, 0.5, 0.4449], ["Ga", 0.5, 0.8333, 0.4449], ["Ga", 0.5, 0.3333, 0.4449], ["Ga", 0.6667, 0.6667, 0.4449], ["Ga", 0.8333, 1.0, 0.4449], ["Ga", 0.6667, 0.1667, 0.4449], ["Ga", 0.8333, 0.5, 0.4449], ["Ga", 0.0, 0.8333, 0.4449], ["Ga", 1.0, 0.3333, 0.4449], ["N", 0.0, 0.5, 0.4308], ["N", 0.1667, 0.8333, 0.4308], ["N", 0.0, 0.0, 0.4308], ["N", 0.1667, 0.3333, 0.4308], ["N", 0.3333, 0.6667, 0.4308], ["N", 0.3333, 0.1667, 0.4308], ["N", 0.5, 0.5, 0.4308], ["N", 0.6667, 0.8333, 0.4308], ["N", 0.5, 0.0, 0.4308], ["N", 0.6667, 0.3333, 0.4308], ["N", 0.8333, 0.6667, 0.4308], ["N", 0.8333, 0.1667, 0.4308], ["Ga", 0.0, 0.5, 0.3879], ["Ga", 0.1667, 0.8333, 0.3879], ["Ga", 0.0, 0.0, 0.3879], ["Ga", 0.1667, 0.3333, 0.3879], ["Ga", 0.3333, 0.6667, 0.3879], ["Ga", 0.3333, 0.1667, 0.3879], ["Ga", 0.5, 0.5, 0.3879], ["Ga", 0.6667, 0.8333, 0.3879], ["Ga", 0.5, 0.0, 0.3879], ["Ga", 0.6667, 0.3333, 0.3879], ["Ga", 0.8333, 0.6667, 0.3879], ["Ga", 0.8333, 0.1667, 0.3879], ["N", 0.1667, 0.6667, 0.3738], ["N", 0.3333, 1.0, 0.3738], ["N", 0.1667, 0.1667, 0.3738], ["N", 0.3333, 0.5, 0.3738], ["N", 0.5, 0.8333, 0.3738], ["N", 0.5, 0.3333, 0.3738], ["N", 0.6667, 0.6667, 0.3738], ["N", 0.8333, 1.0, 0.3738], ["N", 0.6667, 0.1667, 0.3738], ["N", 0.8333, 0.5, 0.3738], ["N", 0.0, 0.8333, 0.3738], ["N", 1.0, 0.3333, 0.3738], ["H", 0.3333, 1.0, 0.3514], ["H", 0.1667, 0.1667, 0.3514], ["H", 0.3333, 0.5, 0.3514], ["H", 0.5, 0.8333, 0.3514], ["H", 0.6667, 0.6667, 0.3514], ["H", 0.6667, 0.1667, 0.3514], ["H", 0.8333, 0.5, 0.3514], ["H", 0.0, 0.8333, 0.3514], ["H", 1.0, 0.3333, 0.3514], ["Ga", 0.988, 0.4938, 0.0006], ["Ga", 0.1571, 0.8326, 0.0014], ["Ga", 0.9925, 0.9963, 0.999], ["Ga", 0.16, 0.3341, 0.0013], ["Ga", 0.3321, 0.6649, 0.0007], ["Ga", 0.3325, 0.1639, 0.0013], ["Ga", 0.4931, 0.4932, 0.9989], ["Ga", 0.6669, 0.8325, 0.9999], ["Ga", 0.4883, 0.9927, 0.999], ["Ga", 0.659, 0.3367, 0.9978], ["Ga", 0.827, 0.6603, 0.0023], ["Ga", 0.8323, 0.1654, 0.9996], ["N", 0.161, 0.6639, 0.012], ["N", 0.327, 0.9929, 0.0156], ["N", 0.162, 0.1649, 0.0122], ["N", 0.3294, 0.4985, 0.0145], ["N", 0.4987, 0.833, 0.0135], ["N", 0.4947, 0.3311, 0.015], ["N", 0.659, 0.6615, 0.0136], ["N", 0.8312, 0.0004, 0.0147], ["N", 0.6593, 0.164, 0.0104], ["N", 0.8264, 0.4938, 0.0158], ["N", 0.9933, 0.8329, 0.0153], ["N", 0.9949, 0.3327, 0.0156], ["Ga", 0.1656, 0.6661, 0.0564], ["Ga", 0.3331, 0.9991, 0.0576], ["Ga", 0.1657, 0.1661, 0.0563], ["Ga", 0.3335, 0.4997, 0.057], ["Ga", 0.5005, 0.834, 0.0566], ["Ga", 0.5002, 0.3338, 0.057], ["Ga", 0.6651, 0.6657, 0.0566], ["Ga", 0.8336, 0.0004, 0.0569], ["Ga", 0.6657, 0.1669, 0.0554], ["Ga", 0.8323, 0.4987, 0.0575], ["Ga", 0.9991, 0.8338, 0.0574], ["Ga", 0.9992, 0.3333, 0.0575], ["N", 0.0, 0.5, 0.0711], ["N", 0.1667, 0.8333, 0.0711], ["N", 0.0, 0.0, 0.0711], ["N", 0.1667, 0.3333, 0.0711], ["N", 0.3333, 0.6667, 0.0711], ["N", 0.3333, 0.1667, 0.0711], ["N", 0.5, 0.5, 0.0711], ["N", 0.6667, 0.8333, 0.0711], ["N", 0.5, 0.0, 0.0711], ["N", 0.6667, 0.3333, 0.0711], ["N", 0.8333, 0.6667, 0.0711], ["N", 0.8333, 0.1667, 0.0711], ["Ga", 0.0, 0.5, 0.114], ["Ga", 0.1667, 0.8333, 0.114], ["Ga", 0.0, 0.0, 0.114], ["Ga", 0.1667, 0.3333, 0.114], ["Ga", 0.3333, 0.6667, 0.114], ["Ga", 0.3333, 0.1667, 0.114], ["Ga", 0.5, 0.5, 0.114], ["Ga", 0.6667, 0.8333, 0.114], ["Ga", 0.5, 0.0, 0.114], ["Ga", 0.6667, 0.3333, 0.114], ["Ga", 0.8333, 0.6667, 0.114], ["Ga", 0.8333, 0.1667, 0.114], ["N", 0.1667, 0.6667, 0.1281], ["N", 0.3333, 1.0, 0.1281], ["N", 0.1667, 0.1667, 0.1281], ["N", 0.3333, 0.5, 0.1281], ["N", 0.5, 0.8333, 0.1281], ["N", 0.5, 0.3333, 0.1281], ["N", 0.6667, 0.6667, 0.1281], ["N", 0.8333, 1.0, 0.1281], ["N", 0.6667, 0.1667, 0.1281], ["N", 0.8333, 0.5, 0.1281], ["N", 0.0, 0.8333, 0.1281], ["N", 1.0, 0.3333, 0.1281], ["Ga", 0.1667, 0.6667, 0.171], ["Ga", 0.3333, 1.0, 0.171], ["Ga", 0.1667, 0.1667, 0.171], ["Ga", 0.3333, 0.5, 0.171], ["Ga", 0.5, 0.8333, 0.171], ["Ga", 0.5, 0.3333, 0.171], ["Ga", 0.6667, 0.6667, 0.171], ["Ga", 0.8333, 1.0, 0.171], ["Ga", 0.6667, 0.1667, 0.171], ["Ga", 0.8333, 0.5, 0.171], ["Ga", 0.0, 0.8333, 0.171], ["Ga", 1.0, 0.3333, 0.171], ["N", 0.0, 0.5, 0.1851], ["N", 0.1667, 0.8333, 0.1851], ["N", 0.0, 0.0, 0.1851], ["N", 0.1667, 0.3333, 0.1851], ["N", 0.3333, 0.6667, 0.1851], ["N", 0.3333, 0.1667, 0.1851], ["N", 0.5, 0.5, 0.1851], ["N", 0.6667, 0.8333, 0.1851], ["N", 0.5, 0.0, 0.1851], ["N", 0.6667, 0.3333, 0.1851], ["N", 0.8333, 0.6667, 0.1851], ["N", 0.8333, 0.1667, 0.1851], ["Ga", 0.0, 0.5, 0.2281], ["Ga", 0.1667, 0.8333, 0.2281], ["Ga", 0.0, 0.0, 0.2281], ["Ga", 0.1667, 0.3333, 0.2281], ["Ga", 0.3333, 0.6667, 0.2281], ["Ga", 0.3333, 0.1667, 0.2281], ["Ga", 0.5, 0.5, 0.2281], ["Ga", 0.6667, 0.8333, 0.2281], ["Ga", 0.5, 0.0, 0.2281], ["Ga", 0.6667, 0.3333, 0.2281], ["Ga", 0.8333, 0.6667, 0.2281], ["Ga", 0.8333, 0.1667, 0.2281], ["N", 0.1667, 0.6667, 0.2421], ["N", 0.3333, 1.0, 0.2421], ["N", 0.1667, 0.1667, 0.2421], ["N", 0.3333, 0.5, 0.2421], ["N", 0.5, 0.8333, 0.2421], ["N", 0.5, 0.3333, 0.2421], ["N", 0.6667, 0.6667, 0.2421], ["N", 0.8333, 1.0, 0.2421], ["N", 0.6667, 0.1667, 0.2421], ["N", 0.8333, 0.5, 0.2421], ["N", 0.0, 0.8333, 0.2421], ["N", 1.0, 0.3333, 0.2421], ["H", 0.3333, 1.0, 0.2645], ["H", 0.1667, 0.1667, 0.2645], ["H", 0.3333, 0.5, 0.2645], ["H", 0.5, 0.8333, 0.2645], ["H", 0.6667, 0.6667, 0.2645], ["H", 0.6667, 0.1667, 0.2645], ["H", 0.8333, 0.5, 0.2645], ["H", 0.0, 0.8333, 0.2645], ["H", 1.0, 0.3333, 0.2645], ["O", 0.3592, 0.7204, 0.6557], ["O", 0.6582, 0.957, 0.7631], ["O", 0.3944, 0.4182, 0.7492], ["O", 0.6957, 0.8536, 0.9609], ["Al", 0.738, 0.151, 0.8421], ["O", 0.8913, 0.5463, 0.71], ["O", 0.7164, 0.3888, 0.9088], ["O", 0.2434, 0.5607, 0.7526], ["O", 0.9561, 0.1232, 0.7763], ["O", 0.4522, 0.5275, 0.8298], ["O", 0.0039, 0.3591, 0.9123], ["Si", 0.5338, 0.1511, 0.7945], ["Si", 0.2235, 0.6106, 0.8444], ["O", 0.2947, 0.5026, 0.9078], ["Al", 0.3455, 0.9963, 0.7417], ["O", 0.9001, 0.7781, 0.7091], ["Al", 0.1123, 0.6985, 0.8949], ["Si", 0.0021, 0.2359, 0.8043], ["O", 0.0268, 0.9991, 0.7398], ["Al", 0.5479, 0.405, 0.9313], ["O", 0.3673, 0.3, 0.6978], ["Al", 0.5456, 0.3812, 0.6806], ["O", 0.6142, 0.4196, 0.8575], ["O", 0.9755, 0.9528, 0.858], ["Al", 0.9786, 0.7926, 0.9414], ["O", 0.5953, 0.0694, 0.8146], ["O", 0.7805, 0.3025, 0.8591], ["O", 0.0415, 0.5756, 0.7582], ["O", 0.8414, 0.6834, 0.8699], ["O", 0.8527, 0.8707, 0.7851], ["O", 0.6698, 0.5485, 0.6896], ["O", 0.46, 0.4381, 0.6537], ["O", 0.8151, 0.2103, 0.6548], ["O", 0.2141, 0.4555, 0.8499], ["O", 0.9689, 0.9623, 0.9581], ["O", 0.4082, 0.2935, 0.9108], ["O", 0.156, 0.8534, 0.7384], ["Al", 0.3236, 0.4905, 0.943], ["Si", 0.0939, 0.117, 0.8602], ["O", 0.1522, 0.3798, 0.9613], ["O", 0.0982, 0.2036, 0.8302], ["Si", 0.8856, 0.5274, 0.7459], ["O", 0.3727, 0.7558, 0.849], ["O", 0.6177, 0.8334, 0.817], ["Al", 0.2726, 0.1129, 0.8159], ["O", 0.5211, 0.168, 0.8762], ["O", 0.5119, 0.8302, 0.9152], ["O", 0.652, 0.8231, 0.6551], ["O", 0.1679, 0.3293, 0.6563], ["Si", 0.6613, 0.324, 0.8754], ["Si", 0.7405, 0.6911, 0.8939], ["O", 0.448, 0.4567, 0.9597], ["O", 0.6635, 0.3966, 0.9602], ["O", 0.8438, 0.1054, 0.8212], ["O", 0.888, 0.1827, 0.961], ["Si", 0.826, 0.9288, 0.9388], ["Si", 0.5312, 0.8503, 0.7432], ["Al", 0.2037, 0.7017, 0.7411], ["Al", 0.3657, 0.1525, 0.8888], ["Al", 0.6494, 0.9039, 0.8917], ["Al", 0.1459, 0.3995, 0.8876], ["Si", 0.004, 0.0065, 0.7741], ["O", 0.5499, 0.0168, 0.6564], ["O", 0.9761, 0.7611, 0.8201], ["O", 0.4104, 0.927, 0.9578], ["Al", 0.7559, 0.9628, 0.7935], ["O", 0.3342, 0.1204, 0.6533], ["O", 0.6348, 0.9946, 0.8627], ["O", 0.5632, 0.3235, 0.723], ["Al", 0.2823, 0.3884, 0.8224], ["O", 0.9705, 0.6527, 0.9191], ["O", 0.6265, 0.2941, 0.6584], ["O", 0.1713, 0.366, 0.792], ["O", 0.6558, 0.7542, 0.8741], ["O", 0.2157, 0.8432, 0.6567], ["Al", 0.8413, 0.7039, 0.7951], ["Al", 0.314, 0.4046, 0.6774], ["Al", 0.1091, 0.4887, 0.7842], ["O", 0.3787, 0.8504, 0.7509], ["O", 0.9433, 0.4444, 0.9603], ["Si", 0.9924, 0.3335, 0.9461], ["O", 0.8533, 0.8154, 0.918], ["Si", 0.2045, 0.6892, 0.6695], ["O", 0.3482, 0.5322, 0.703], ["O", 0.6869, 0.6117, 0.8142], ["O", 0.1148, 0.8215, 0.871], ["O", 0.5065, 0.6932, 0.748], ["Si", 0.052, 0.8954, 0.7199], ["O", 0.1506, 0.8748, 0.9608], ["O", 0.6797, 0.1833, 0.705], ["O", 0.1183, 0.5768, 0.8722], ["O", 0.7974, 0.0063, 0.9127], ["O", 0.2067, 0.6931, 0.7033], ["O", 0.3691, 0.2935, 0.8141], ["Si", 0.6523, 0.2485, 0.7343], ["O", 0.3788, 0.0149, 0.7025], ["Si", 0.9829, 0.8057, 0.8536], ["O", 0.1243, 0.0266, 0.7951], ["Si", 0.6703, 0.1746, 0.6699], ["O", 0.1824, 0.6172, 0.8111], ["Al", 0.5546, 0.4235, 0.8222], ["O", 0.8311, 0.6152, 0.7632], ["O", 0.0807, 0.556, 0.6541], ["Si", 0.3713, 0.5476, 0.738], ["Si", 0.8353, 0.6343, 0.6907], ["O", 0.2401, 0.745, 0.9216], ["O", 0.3702, 0.0462, 0.8], ["O", 0.5516, 0.8822, 0.7087], ["O", 0.6036, 0.313, 0.8005], ["Al", 0.83, 0.4999, 0.9381], ["Al", 0.6012, 0.6838, 0.8349], ["O", 0.3216, 0.1434, 0.7472], ["Si", 0.4007, 0.2922, 0.7328], ["O", 0.2443, 0.1131, 0.8567], ["Al", 0.5157, 0.8977, 0.8343], ["O", 0.3635, 0.6622, 0.9599], ["O", 0.1033, 0.2167, 0.886], ["O", 0.2833, 0.0067, 0.9127], ["O", 0.7924, 0.358, 0.75], ["O", 0.8929, 0.6693, 0.657], ["O", 0.547, 0.1273, 0.7575], ["O", 0.6443, 0.5753, 0.9164], ["O", 0.8662, 0.6546, 0.9643], ["O", 0.9496, 0.3474, 0.7991], ["Al", 0.5309, 0.8492, 0.6726], ["O", 0.1295, 0.978, 0.6899], ["Si", 0.2736, 0.9979, 0.677], ["Si", 0.3046, 0.9936, 0.9462], ["Si", 0.384, 0.7852, 0.9357], ["O", 0.3701, 0.138, 0.964]]}, "definitions": "The barrier for holes is the channel's valence edge less the insulator's, and that for electrons is the insulator's conduction edge less the channel's. By our own rule, the glass's valence edge passes over one filled level for every 20 anions, which in oxides usually puts it 0.2 to 0.7 eV under the highest, and with nitrogen can put it further. Its conduction edge passes over up to as many empty levels that are spread over fewer than ten atoms.", "run_times": ["r²SCAN and HSE06 on the channel's crystal (4 atoms): 11 s on 16 vCPUs (Intel Xeon).", "melt, quench and vibrations of the glass with PET-MAD, 6 runs (121 atoms): 1,973 to 2,787 s each on 4 vCPUs (AMD EPYC).", "r²SCAN relaxation of the glass in the DFT code, 6 runs (121 atoms): 88 to 274 s each on 16 vCPUs (AMD EPYC).", "levels of the glass in the DFT code, once with HSE06 and twice with dielectric-dependent PBE0, 6 runs (121 atoms): 221 to 248 s each on 16 vCPUs (AMD EPYC).", "melt and quench of the insulator on the channel with PET-MAD, 10 runs (298 atoms): 696 to 2,101 s each on 16 vCPUs (AMD EPYC, Intel Xeon).", "r²SCAN relaxation of the stack in the DFT code, 10 runs (388 atoms): 343 to 604 s each on 16 vCPUs (AMD EPYC, Intel Xeon)."]}